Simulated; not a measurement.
{"property": "capture of carriers at a defect's level", "host": "monoclinic HfO₂", "formula": "HfO2", "space_group": "P2_1/c", "defect": "Mg on a site of Hf next to N on a site of O", "symbol": "Mg_Hf–N_O", "level": "(-2/-3)", "lies_on": "site 1 of O's 2 kinds (4 Hf at a mean 2.20 Å in the crystal)", "method": "Every value is calculated by DFT, and not measured, in our plane-wave PAW DFT code. Each is under its method's name: the screened hybrid HSE06; DD-r²SCAN, which is r²SCAN with a share of 1/ε∞ = 0.22 of unscreened exact exchange; the middle-range hybrid HISS; or plain r²SCAN, whose gap is too narrow. The cell has 144 sites, on r²SCAN's lattice, with one mean-value k-point and smooth cutoffs centred on 510 eV (HSE06 and HISS) and 540 eV (DD-r²SCAN and r²SCAN). Each charge's start came from a search of many sites, shapes and spins in r²SCAN and HSE06, on an earlier build. HSE06 relaxed those starts. To find two states that a downhill path joins, one charge's structure is then given the other charge and relaxed. Each method relaxed both states at those spins, and followed each along the line through the minima, with closed shells kept unpolarised. Lower electronic states were searched for at both minima's structures, and not at the other points. The points take a looser SCF tolerance than the default, which moved a test's energy by under 0.2 meV. Where the carrier leaves its orbital on the defect, the difference of the two curves is extended as a straight line. Levels have Kumagai and Oba's correction (Phys. Rev. B 89, 195205), and count from that method's own band edges. The ions beyond the cell are added, as a second vibration that a point charge displaces, to the relaxation energies, Huang–Rhys factors, light, barriers and cross-sections. Cross-sections follow Alkauskas, Yan and Van de Walle (Phys. Rev. B 90, 075202), on each method's anharmonic curves. All take HSE06's electron–phonon coupling with the bands within 26 meV of the edge, uncorrected for the cell's charge, and a point charge's Sommerfeld factor at HSE06's harmonic mean mass. That analysis is by our own code. There is no spin–orbit coupling, dispersion term, vibrational entropy or narrowing of the gap by vibrations.", "lab_check": {"result": "This kind missed most of the marks that were set before it was compared with measurements. Only its levels passed. The figures are HSE06's, mostly for Si, Ge and GaN, and no gate oxide or silicon nitride was checked.", "levels": "Passed in HSE06 and DD-r²SCAN, and missed in the other two. 55 of 57 were found, and missed by 0.13 eV on average (10% of the gap), and by up to 0.67. DD-r²SCAN's missed by 0.13, HISS's by 0.18 and r²SCAN's by 0.28. Differences within a host missed by 0.14 eV, which is 90% of their mean size, though those over 0.2 eV had the right sign in 93% of pairs. The only three in oxides (Ga₂O₃ and ZnO) were all about 0.4 eV too shallow (34 to 71% of their depth). HSE06's gaps of GaN and AlN are 8% too narrow, and the other hybrids' 5 to 16% too wide. Oxides' gaps may be further off.", "relaxation_energies": "Missed. 20 were too large by 0.17 eV on average (53% of the measured mean), as an offset and not a factor, and the other hybrids' were larger still. In GaN about 0.07 eV of that comes from how the measured ones are defined. Changes within a host were good to 28%, and those over 0.1 eV had the right sign in 96% of pairs. Ten phonon energies were 37% too low, largely as they leave out the ions beyond the cell.", "light": "Missed. All 16 energies were too low, by 0.45 eV on average (17%; DD-r²SCAN's missed by 12% and HISS's by 11%) and by up to 1.3 in ZnO, though changes over 0.2 eV within a host all had the right sign. Ten widths in GaN were within 11% on average, but their order was unreliable.", "cross_sections": "Missed badly. 30 of 44 got a value. The 16 that release under three times their relaxation energy were off by a median factor of 10, and by up to 10⁵. The other 14 were off by a median factor of about 6,000, and by up to 10¹⁰ or more, nearly all too low, as were all 7 at attractive centres.", "barriers": "Missed. The cross-sections' own had a value for only 11, which missed by 0.02 eV on average, or as much as their size. Of the 16 classical barriers on the curves, 8 were under 0.1 eV, and the rest were 0.12 to 2.3 eV. So a high barrier or a small cross-section here doesn't show that the real capture is slow."}, "known_error": "A random sample, of 69 levels of 25 defects, was repeated in HSE06 in a cell about twice as large, at one k-point. In gaps over 2 eV the levels moved by 0.3% of the gap on average, the relaxation energies by 1.5% of their mean and the barriers by 5% of theirs. In narrower gaps those were 1.3%, 7% and 27%, the last mostly in a few cases. Cross-sections typically moved under twofold, but at worst by over 10⁵ (in Ge). By the later, fuller set of those repeats, about one in nine distances between the minima, and one in seven Huang–Rhys factors, moved by 10% or more. Searching 26 crossings in all coordinates changed their barriers by about 20% of their mean, and lowered 5 by over 0.1 eV. In a small cell, VASP's HSE06 repeated 172 sums of the two relaxation energies to 0.3% of their mean in the wider gaps, and to 0.5% in the narrower. In one more it ended in another electronic state, and was 55% higher. A barrier that rests on an extended curve is rough. Searching 61 defects again, with three times the random moves, found a lower state at 7 of their 183 stable charges (4%).", "definitions": "Q is the mass-weighted distance along the straight line from the higher charge's minimum (x = 0) to the lower's (x = 1). A charge's relaxation energy is its energy at the other's structure above its own minimum. Its phonon energy is from the cell's curvature along Q about that minimum, and its Huang–Rhys factor counts the phonons in its relaxation. A barrier on the curves is the least classical energy at which the two states meet, with the carrier at its band's edge. Tunnelling or a crossing off the line can make a real activation energy far lower, and a repulsive centre's field adds to it. Marcus's is (released − λ)²/4λ, for the mean relaxation energy λ, where the two are within twofold. A capture is inverted if it releases more than the final charge's relaxation energy. Light's energies are vertical ones, between the level and that band's edge. They're given where they lie in the gap and both charges keep the carrier on the defect, and don't show that it glows. A width is at half height, for a Gaussian. It takes one vibration along the line for all those in the cell, and so is narrower than they would give wherever soft and stiff ones both take part. A cross-section is for direct capture by many phonons alone, into one final structure, and is the coefficient over √(3kT/m), with the density-of-states mass. It leaves out capture through excited or hydrogen-like states, other vibrations, Auger capture and light, so a real one can be far larger. The carrier is taken to be in its band, though many oxides trap holes by themselves. A host's atom between the sites, with an empty site beside it, has sometimes just swung aside by about 1 Å, with its bonds whole. A small v is a vacancy.", "notes_with_values_in_HSE06_unless_they_name_another_method": ["In this host HSE06 traps a hole with no defect, about 0.11 eV from its band's edge. So a defect binds one only by as much as its level is deeper than that.", "Some of these results are doubtful; see the notes after them."], "band_gap_eV": {"HSE06": 5.72, "DD-r²SCAN": 6.58, "HISS": 6.58, "r²SCAN": 4.59}, "level_above_valence_band_eV": {"HSE06": 2.74, "DD-r²SCAN": 3.29, "HISS": 3.45, "r²SCAN": 2.02}, "distance_between_the_minima_u½Å": {"HSE06": 3.15, "DD-r²SCAN": 3.2, "HISS": 3.25, "r²SCAN": 3.02}, "longest_move_of_an_atom_Å": {"HSE06": 0.18, "DD-r²SCAN": 0.18, "HISS": 0.19, "r²SCAN": 0.17}, "part_of_each_relaxation_energy_from_ions_beyond_the_cell_eV": 0.28, "states": [{"charge": -2, "net_spin_μB": 1, "structure_in_HSE06": "One Mg lies on a 7-fold site of Hf, with 6 O at 1.99 to 2.26 Å. One N lies on a 4-fold site of O, with 3 Hf at 2.11 to 2.16 Å, 4 O at 2.61 to 2.73 Å and 1 Mg at 2.63 Å. Those two atoms are 2.63 Å apart.", "relaxation_energy_eV": {"HSE06": 1.26, "DD-r²SCAN": 1.32, "HISS": 1.39, "r²SCAN": 1.13}, "phonon_energy_meV": {"HSE06": 29, "DD-r²SCAN": 29, "HISS": 30, "r²SCAN": 28}, "Huang_Rhys_factor": {"HSE06": 37.0, "DD-r²SCAN": 39.0, "HISS": 41.0, "r²SCAN": 33.0}}, {"charge": -3, "net_spin_μB": 0, "structure_in_HSE06": "One Mg lies on a 7-fold site of Hf, with 6 O at 2.05 to 2.38 Å and 1 N at 2.31 Å. One N lies on a 4-fold site of O, with 3 Hf at 2.05 to 2.07 Å, 1 Mg at 2.31 Å and 1 O at 2.63 Å. Those two atoms are 2.31 Å apart.", "relaxation_energy_eV": {"HSE06": 1.26, "DD-r²SCAN": 1.31, "HISS": 1.36, "r²SCAN": 1.18}, "phonon_energy_meV": {"HSE06": 30, "DD-r²SCAN": 30, "HISS": 30, "r²SCAN": 29}, "Huang_Rhys_factor": {"HSE06": 37.0, "DD-r²SCAN": 38.0, "HISS": 39.0, "r²SCAN": 34.0}}], "electron_capture": {"reaction": "Mg_Hf–N_O(-2) + e⁻ → Mg_Hf–N_O(-3)", "centre": "repulsive", "energy_released_eV": {"HSE06": 2.98, "DD-r²SCAN": 3.29, "HISS": 3.13, "r²SCAN": 2.57}, "Marcus's_barrier_eV": {"HSE06": 0.58, "DD-r²SCAN": 0.74, "HISS": 0.56, "r²SCAN": 0.43}, "emitted_light_eV": {"HSE06": 1.71, "DD-r²SCAN": 1.98, "HISS": 1.76, "r²SCAN": 1.39}, "its_width_at_0_K_eV": {"HSE06": 0.53, "DD-r²SCAN": 0.54, "HISS": 0.54, "r²SCAN": 0.52}, "absorbed_light_that_frees_the_carrier_eV": {"HSE06": 4.23, "DD-r²SCAN": 4.61, "HISS": 4.52, "r²SCAN": 3.7}, "direct_multiphonon_cross_section_at_300_K_cm²": {"HSE06": "under 1e-24", "DD-r²SCAN": "under 1e-24", "HISS": "under 1e-24", "r²SCAN": 6.5e-23}, "in_HSE06": {"coupling_eV_per_u½Å": 0.024, "coupling_taken_at": "Mg_Hf–N_O(-3)", "Sommerfeld_factor_at_300_K": 0.00016}}, "hole_capture": {"reaction": "Mg_Hf–N_O(-3) + h⁺ → Mg_Hf–N_O(-2)", "centre": "attractive", "energy_released_eV": {"HSE06": 2.74, "DD-r²SCAN": 3.29, "HISS": 3.45, "r²SCAN": 2.02}, "barrier_rests_on_an_extended_curve_in": "HSE06 and r²SCAN", "Marcus's_barrier_eV": {"HSE06": 0.44, "DD-r²SCAN": 0.74, "HISS": 0.78, "r²SCAN": 0.16}, "emitted_light_eV": {"HSE06": 1.49, "DD-r²SCAN": 1.97, "HISS": 2.06, "r²SCAN": 0.89}, "its_width_at_0_K_eV": {"HSE06": 0.53, "DD-r²SCAN": 0.54, "HISS": 0.56, "r²SCAN": 0.5}, "absorbed_light_that_frees_the_carrier_eV": {"HSE06": 4.01, "DD-r²SCAN": 4.6, "HISS": 4.81, "r²SCAN": 3.2}, "doubts_on_the_cross_section": "An attractive centre often captures much faster through its hydrogen-like states.", "direct_multiphonon_cross_section_at_300_K_cm²": {"HSE06": 3e-19, "DD-r²SCAN": 2.6e-22, "HISS": 1.9e-22, "r²SCAN": 3.6e-16}, "its_range_among_the_hybrids_in_decades": 3.2, "in_HSE06": {"coupling_eV_per_u½Å": 0.0053, "coupling_taken_at": "Mg_Hf–N_O(-2)", "Sommerfeld_factor_at_300_K": 45.0, "coefficient_at_300_K_cm³_per_s": 2e-12, "cross_section_cm²": {"150 K": 5.9e-20, "450 K": 1.7e-18}, "its_activation_energy_near_300_K_eV": 0.1}}, "agreement_between_methods": {"the_level_lies": {"in the gap's lower half": "HSE06 and r²SCAN", "in the gap's upper half": "DD-r²SCAN and HISS"}, "the_lower_barrier_on_the_curves_is": {"the hole's": "HSE06 and r²SCAN", "the electron's": "DD-r²SCAN and HISS"}, "the_electron's_capture_is": {"inverted": "HSE06, DD-r²SCAN, HISS and r²SCAN"}, "the_hole's_capture_is": {"inverted": "HSE06, DD-r²SCAN, HISS and r²SCAN"}, "range_of_λ_among_the_hybrids_as_percent_of_its_mean": 9}, "atoms_in_HSE06": {"orbital_that_takes_the_carrier": "By Löwdin's projections at x = 0.5 and one k-point, which can make like atoms differ, it has 65% on N1 (mostly p), and 1% on the half of the atoms that is furthest from the defect.", "bonds_and_near_distances_that_change_most_Å_from_-2_to_-3": ["Mg1–N1 2.629 → 2.311", "O5–Mg1 2.225 → 2.349", "O6–Mg1 2.265 → 2.382", "Hf3–O10 2.097 → 2.188", "O3–Mg1 2.105 → 2.195", "Hf3–N1 2.159 → 2.071"], "columns": "atom | place at x = 0, in Å from the defect's middle | move to x = 1, in Å | moments at x = 0 and 1, in μB | Bader charges likewise", "nearest_atoms": ["Mg1 | 0.69 -0.61 0.94 | -0.04 0.08 -0.16 | 0.02 0.00 | 1.77 1.77", "N1 | -0.69 0.61 -0.94 | 0.11 -0.06 0.10 | 0.71 0.00 | -1.32 -1.81", "O1 | 2.38 -1.64 1.14 | -0.03 0.01 -0.03 | 0.00 0.00 | -1.40 -1.39", "O2 | 1.72 0.98 0.07 | 0.11 0.01 0.01 | 0.04 0.00 | -1.39 -1.39", "O3 | 1.36 0.14 2.78 | -0.02 0.02 -0.04 | 0.00 0.00 | -1.39 -1.38", "Hf1 | -1.18 -0.99 -2.23 | 0.03 0.09 0.06 | 0.03 0.00 | 2.71 2.69", "Hf2 | 1.03 1.60 -1.78 | -0.04 -0.03 0.05 | 0.03 0.00 | 2.72 2.69", "Hf3 | -1.59 2.03 0.42 | 0.05 -0.09 -0.07 | 0.02 0.00 | 2.74 2.71", "O4 | -0.07 -1.98 -0.63 | 0.01 -0.10 0.00 | 0.03 0.00 | -1.42 -1.43", "O5 | -0.52 -2.12 2.04 | -0.02 0.00 0.00 | 0.00 0.00 | -1.42 -1.41", "O6 | -1.00 0.61 1.82 | -0.07 0.04 0.10 | 0.03 0.00 | -1.43 -1.43", "O7 | -0.09 0.59 -3.48 | 0.01 -0.01 -0.01 | 0.02 0.00 | -1.40 -1.41", "O8 | -0.06 3.24 -0.59 | 0.01 0.00 -0.01 | 0.00 0.00 | -1.41 -1.41", "O9 | -2.37 2.73 -1.50 | -0.04 0.04 0.00 | 0.03 0.00 | -1.35 -1.37", "O10 | -2.80 3.60 1.11 | 0.01 -0.02 0.00 | 0.00 0.00 | -1.37 -1.37"]}, "curves_in_HSE06": {"columns": "x | Q in u½Å | the cell's energy in eV above its own minimum, of Mg_Hf–N_O(-2) | of Mg_Hf–N_O(-3). Brackets mark a point that the curve leaves out, as one charge's electrons are changing their state there or before it, and a dash one that wasn't obtained.", "points": ["-1.61 | -5.07 | 2.601 | 6.223", "-1.18 | -3.73 | 1.401 | 4.434", "-0.78 | -2.45 | 0.602 | 2.986", "-0.38 | -1.19 | 0.141 | 1.825", "0.00 | 0.00 | 0.000 | 0.980", "0.25 | 0.79 | 0.062 | 0.558", "0.50 | 1.58 | 0.246 | 0.251", "0.75 | 2.37 | 0.550 | 0.064", "1.00 | 3.15 | 0.972 | 0.000", "1.37 | 4.33 | 1.806 | 0.148", "1.74 | 5.50 | (2.766) | 0.615", "2.11 | 6.65 | – | 1.421", "2.47 | 7.79 | – | 2.631"]}, "host_crystal": {"primitive_cell_Å": ["5.1136 0.0000 -0.0068", "0.0000 5.1816 0.0000", "-0.8647 0.0000 5.2237"], "supercell_matrix": [[-1, 2, -1], [1, 2, 1], [2, -1, -1]], "nearest_image_Å": 12.4, "means_over_directions_in_r²SCAN": {"optical_permittivity": 4.55, "static_permittivity": 17.6, "mean_longitudinal_optical_phonon_meV": 83}, "masses_of_one_band_and_valley_in_HSE06": {"electron": {"density_of_states": 1.6, "harmonic_mean": 1.3}, "hole": {"density_of_states": 3.1, "harmonic_mean": 2.7}}}, "notes_on_the_results": {"notes_with_values_in_HSE06_unless_they_name_another_method": ["Mg_Hf–N_O(-2) is never the lowest charge (a negative U), by at least 0.02 eV: 0 and -3 are equal at 2.59 eV from the valence band's edge, though their lowest states and its own aren't all on one kind of site.", "This Mg_Hf–N_O(-3) lies 0.17 eV above the lowest that was found at that charge, and so is metastable. The level between the two charges' lowest states is at 2.57 eV from the valence band's edge.", "In the search for starts this pair at -3 lay above its separated parts at every Fermi level, so there it isn't bound, and would last only while they can't move."]}, "run_times": ["HSE06 relaxation and search for lower electronic states in our DFT code, 4 runs (144 atoms): 30 to 47 s each on one H100.", "HSE06 in our DFT code: both charges' relaxations, the points of both curves, and the searches for lower electronic states (144 atoms): 233 s on one H100.", "HSE06 relaxation of the perfect supercell, and band edges in the primitive cell, in our DFT code (144 atoms): 19 s on one H200.", "HSE06 electron–phonon couplings with the band edges in our DFT code (144 atoms): 174 s on one H100.", "DD-r²SCAN in our DFT code: both charges' relaxations, the points of both curves, and the searches for lower electronic states (144 atoms): 305 s on one H100.", "DD-r²SCAN relaxation of the perfect supercell, and band edges in the primitive cell, in our DFT code (144 atoms): 17 s on one H200.", "HISS in our DFT code: both charges' relaxations, the points of both curves, and the searches for lower electronic states (144 atoms): 341 s on one H100.", "HISS relaxation of the perfect supercell, and band edges in the primitive cell, in our DFT code (144 atoms): 49 s on one H200.", "r²SCAN in our DFT code: both charges' relaxations, the points of both curves, and the searches for lower electronic states (144 atoms): 1,154 s on 32 vCPUs (AMD EPYC 9755).", "r²SCAN relaxation of the perfect supercell, and band edges in the primitive cell, in our DFT code (144 atoms): 20 s on 32 vCPUs (AMD EPYC)."]}